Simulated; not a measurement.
{"formula": "Sc2Hf2Al", "space_group": "Cmcm", "property": "magnetic ground state among collinear orders", "method": {"name": "r²SCAN", "program": "dft", "known_error": "On metals with no moment on V to Ni or in an f shell in our tests, it told rightly whether a magnet has a net moment or is an antiferromagnet in 4 of 7, gave moments to 7 of 18 that have no magnetic order, and made weak magnets' moments several times too large. Its competing phases and elements may have used any of our builds. Put on one zero, their energies agreed within 0.13 meV per atom in nine of ten, but about one magnetic run in fifty ended in another state."}, "notes": ["The moments are spins alone, and a site's is that within a sphere whose radius is about 0.4 of its atom's shortest bond.", "A label such as Sc2 counts that element's sites, in the structure's order.", "The values with spin–orbit coupling rest on a further run, with no atom moved and the spins started along c. All the others leave it out."], "caution": "Some of these results are doubtful; see the notes after them.", "structure": {"cell": {"a": 4.334, "b": 22.735, "c": 4.346}, "sites": [["Sc", "4c", 0, 0.0544, 0.25], ["Sc", "4c", 0, 0.4433, 0.25], ["Hf", "4c", 0, 0.2504, 0.25], ["Hf", "4c", 0, 0.8452, 0.25], ["Al", "4c", 0, 0.6537, 0.25]], "relaxed_in": "r²SCAN", "starting_structure": "a calculated one from the Alexandria database"}, "values": {"magnetic_order": "antiferromagnetic", "kind_of_order_is_decided_in_this_method": true, "net_moment_μB_per_formula_unit": 0.0, "site_moments_μB": {"Sc2": [0.31, -0.31], "Hf1": [0.05, -0.05]}, "with_spin_orbit": {"sizes_of_spin_moments_μB": {"Sc": {"from": 0.01, "to": 0.3}}}, "without_it_on_the_same_k_points": {"sizes_of_spin_moments_μB": {"Sc": {"from": 0.01, "to": 0.31}}}, "list_of_orders": [{"order": "the ground state's order (spins opposed in none of the Sc2–Sc2 pairs at 3.39 Å and half at 4.34 Å)", "energy_meV_per_magnetic_atom": -6.3}, {"order": "spins opposed in all of the Sc2–Sc2 pairs at 3.39 Å and half at 4.34 Å", "energy_meV_per_magnetic_atom": -5.3}, {"order": "spins opposed in half of the Sc1–Sc1 pairs at 3.29 Å", "energy_meV_per_magnetic_atom": -2.8}, {"order": "no moments", "energy_meV_per_magnetic_atom": 0}]}, "ground_state": {"method": "r²SCAN", "program": "dft", "energy_above_hull_meV_per_atom": 72}, "notes_on_the_results": {"notes": ["By their coarse meshes of k-points, the list's energies can be several meV off.", "Spins are parallel out to 3.37 Å, and opposed in half of the Sc2–Sc2 pairs at 4.34 Å and in all at 5.49 Å. The spins form alternating (110) layers, 4.3 Å apart. Only some starts reach its moments, and DFT often gives such a metal moments that the real one lacks, so this one's may not be real.", "This is the lowest state found from ten collinear starts. The list's distances and energies, per magnetic atom, are from rougher runs with fewer k-points, on the structure relaxed from parallel spins. With the two compared states relaxed and with the full k-points, this state lies 7.7 meV per magnetic atom below the state without moments. The atoms that count as magnetic here are half of the Sc."]}}